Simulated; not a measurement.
{"title": "Selective deposition: binding and first reactions of Et₂S [diethyl sulfide] on amorphous SiO₂ with 4.1 OH per nm²", "series": [{"series": "Selective deposition: Et₂S [diethyl sulfide] on each surface", "what_changes": "the surface"}, {"series": "Selective deposition: each inhibitor on amorphous SiO₂ with 4.1 OH per nm²", "what_changes": "the inhibitor"}], "method": {"slab": "The slab was cut from a glass that the learned potential PET-MAD-S 1.6 quenched from the melt, and that r²SCAN+rVV10 relaxed to zero stress. Its lower part is held, and the cut bonds there are capped with H or OH. That potential chose which silanols to condense, and annealed the top, and r²SCAN+rVV10 then chose among several forms. For this record DFT relaxed all but the 34 held atoms of the slab's 101 (Si₂₉H₁₂O₆₀), in a periodic cell of 12.05 by 12.04 Å at 91° (1.45 nm²) that is 30 Å high.", "dft": "Plane-wave PAW DFT, with a cutoff of 540 eV (around which the plane waves fade out), the Γ point alone, Gaussian smearing of 0.01 eV and a dipole correction. Each gas is one molecule in a box, at the same cutoff. Structures were converged on r²SCAN+rVV10's own forces, to 0.03 eV/Å unless a doubt says otherwise, by our optimiser, in which a learned potential only chooses the next point. Each energy is then a single point with a search for lower electronic states, magnetic ones included. The values in HSE06-D3(BJ), optB88-vdW, rev-vdW-DF2 and ωB97M-V are such single points on r²SCAN+rVV10's structures, and not those methods' own minima or saddles.", "search_for_poses": "Poses of the whole molecule were proposed by the learned potential PET-MAD-S 1.6.0 and another learned potential, from 240 starts and by brief heating. DFT relaxed 6 of the lowest. The bound state is the lowest that stayed whole, of those and of the reactions' own starts, and a lower one may exist.", "search_for_reactions": "None of the sorts of reaction that we search suits this molecule and face, so only its binding was calculated. That doesn't show that it can't react.", "states": "All of these are r²SCAN+rVV10's, unless a key names another method. An atom's number is its place in the cell, and a bonded neighbour is any atom within about 1.3 times the sum of the covalent radii, which at a saddle can be a mere contact. An imaginary wavenumber is from DFT's curvature along a direction that the optimiser's model gave, so its size is a lower limit. A slab's gap and edges are those of the whole thin slab at its k-points, surface states and underside included, so they aren't the material's own. Where a molecule has no bound empty level, its LUMO is a state of its box. The dipole is the whole cell's, and is positive where its positive end is on top. Positions are those of the molecule and the atoms that hold it, with the vacuum along +z."}, "known_errors": ["This method's transition states missed our check against measurements: r²SCAN+rVV10 put 18 of 19, mostly of small molecules on silicon and metals, lower against the gas than experiments do, and was off by 0.38 eV on average (76% of their mean size, or 3.7 decades in a rate at 250 °C), and rev-vdW-DF2 by 0.30 eV (59%). A second check judged r²SCAN+rVV10's mean errors by pass marks that we fixed beforehand. Its measurements are mostly of small molecules, and its desorptions mostly of weakly bound ones, near 200 K. The 55 free-energy barriers to desorption from metals were 22% off, mostly too high, which passes, but is no better than guessing one value for all (rev-vdW-DF2 was 30% off, mostly too low, and misses). Without Au and Ag r²SCAN+rVV10's error is 32%, which would miss. The 31 on bare oxides and graphite were 18% off, which passes (rev-vdW-DF2 was 29% off, and misses). The 20 prefactors of desorption were 1.5 decades off, mostly too high, which only just passes, but is no better than guessing one value for all. The 16 free-energy barriers to a first reaction on metals were 26% off, mostly too low, which misses (rev-vdW-DF2 was 26% off, mostly too low, and misses). The 14 free-energy barriers to a layer's decomposition on metals were 51% off, mostly too high, which misses, and is no better than guessing one value for all (rev-vdW-DF2 was 50% off, and misses). The worst was four times too high, in a perfect layer that left its fragments no free site, and 3 more layers gave no value. The 10 chances that a precursor reacts at a collision were 4.2 decades off, too high in 8, which misses, and is no better than guessing one value for all (rev-vdW-DF2 was 4.0 decades off, too high in 8, and misses). About half of those references are our estimates from the dose that saturates a face, whereas the calculation is for its best site. The 12 chances that H₂ or CH₄ reacts at a collision with a metal were 1.6 decades off, too high in 12, which passes (rev-vdW-DF2 was 1.0 decades off, too high in 10, and passes). The 43 full layers' densities were 27% off, which misses. On metals the outcome was right for 42 of 43 molecules that react on heating, and 18 of 27 that leave whole, which misses. Another 5 of its slowest cases hadn't ended. No rate was checked for a precursor of Mo, Ru or Hf, on a native oxide, or for any precursor on a layer.", "In r²SCAN+rVV10, 39 bound states moved by 0.02 eV on average (1% of the binding), and by 0.2 eV at most. The tops of 34 fastest reactions moved by 0.11 eV (11% of the barrier): four were lower by 0.1 to 0.5 eV, and three were higher, the worst by 0.8 and 1.2 eV. Once a slower reaction's top fell by 0.5 eV, which made it the fastest. Both searches share their potentials and their rules for sites, so they can miss the same path.", "Outside the rates, energies are electronic ones, extrapolated to no smearing, with no zero-point, thermal or entropy terms and no spin–orbit coupling. They hold for this slab and coverage, and the slab's size wasn't varied for this case.", "The face is one ideal slab, without steps, defects or impurities other than any that its description names, and it carries one such molecule in each cell.", "These are calculated steps on ideal slabs, and no forecast of whether or where a film grows, even where the methods agree. A rule that we built on such steps called 22 of 50 published cases of selective deposition rightly (44%), where always saying “no selectivity” gets 25.", "The SiO₂ slab isn't in its lowest form. The values here count from the slab as it was prepared, unless they say otherwise."], "doubts": ["This is one patch of 1.5 nm² of one glass, whose sites differ from each other and from other patches'. It has strained small rings, and hollows about 5 Å deep."], "binding": {"value": {"quantity": "adsorption energy, which is negative where it binds. With its sign turned it's the barrier to desorption, if none lies in the way of adsorption", "eV": {"r²SCAN+rVV10": -0.97, "HSE06-D3(BJ)": -1.1, "optB88-vdW": -1.18, "rev-vdW-DF2": -0.97, "ωB97M-V": -0.96}, "agreement": "The slab's 5 methods with dispersion agree on the sign, and span 0.22 eV, or 23% of r²SCAN+rVV10's value."}, "relaxed_poses_above_the_lowest_in_r²SCAN+rVV10_eV": "0.00, 0.00, 0.07, 0.11, 0.17, 0.41. These are the relaxations' own energies, before any search for a lower magnetic state.", "held_by": "2 hydrogen bonds between its S and the face's H", "shortest_distances_Å": {"its S to the face's H": 2.28}, "states": {"the surface alone": {"bonded_neighbours_Å": {"H93": "O92 0.96", "H101": "O100 0.96"}, "bader_charges_e": {"H93": 0.61, "H101": 0.62}, "gap_eV": {"r²SCAN+rVV10": 6.22, "HSE06-D3(BJ)": 7.34}, "band_edges_from_the_vacuum_eV": {"r²SCAN+rVV10": {"highest_filled": -8.15, "lowest_empty": -1.93}, "HSE06-D3(BJ)": {"highest_filled": -9.09, "lowest_empty": -1.75}}, "dipole_e_Å": -0.49}, "the free molecule": {"bonded_neighbours_Å": {"S104": "C103 1.81, C105 1.81"}, "bader_charges_e": {"S104": -0.04}, "homo_lumo_gap_eV": {"r²SCAN+rVV10": 5.05, "HSE06-D3(BJ)": 5.33}}, "the bound molecule": {"bonded_neighbours_Å": {"H93": "O92 0.97", "H101": "O100 0.98", "S104": "C103 1.82, C105 1.82"}, "bader_charges_e": {"H93": 0.61, "H101": 0.62, "S104": -0.12, "sum over the atoms from the gas": 0.1}, "gap_eV": {"r²SCAN+rVV10": 4.65, "HSE06-D3(BJ)": 5.45}, "dipole_e_Å": -0.41}}, "vibrations": {"method": "r²SCAN+rVV10, harmonic, with imaginary wavenumbers written as negative", "moving_atoms": "C4H10S", "zero_point_energy_less_the_reactants_eV": 0.03, "wavenumbers_per_cm": [3130, 3116, 3106, 3099, 3096, 3085, 3058, 3040, 3027, 3024, 1494, 1488, 1485, 1480, 1456, 1452, 1405, 1398, 1301, 1278, 1276, 1269, 1094, 1067, 1063, 1020, 979, 976, 778, 733, 676, 626, 363, 357, 279, 254, 193, 138, 103, 81, 58, 51, 44, 33, 19]}, "positions_Å": "O92 11.24 0.88 15.80; H93 12.08 1.36 15.68; O100 11.19 5.27 15.80; H101 11.97 4.69 15.80; C102 14.35 1.41 17.93; C103 13.83 2.80 17.58; S104 13.60 3.05 15.79; C105 15.32 3.13 15.18; C106 16.03 4.43 15.49; H107 14.46 1.32 19.01; H108 15.33 1.23 17.48; H109 13.66 0.64 17.59; H110 12.83 2.96 18.00; H111 14.48 3.59 17.95; H112 15.23 2.97 14.11; H113 15.85 2.26 15.59; H114 16.14 4.59 16.56; H115 17.03 4.40 15.06; H116 15.50 5.28 15.06"}, "rates": {"about": "Rates are by transition-state theory, from each named method's energies on r²SCAN+rVV10's structures, with a value for each temperature. The spread is the range of the methods' logarithms. rev-vdW-DF2 and optB88-vdW are close kin, so their agreement shows little. Gases are ideal, with their translation, rigid rotation, symmetry number and spin. Calculated vibrations are r²SCAN+rVV10's harmonic ones, of the whole molecule and of the surface's light atoms that it engages. A small imaginary one counts as real, and any under 50 cm⁻¹ is raised to that. Every site is taken to cover 0.2 nm², to match the calculated one, to ignore its neighbours and to trap each molecule that strikes it while it's empty. Desorption follows from that by detailed balance. “At once” marks a constant over kT/h, about 10¹³ s⁻¹, where this theory fails and no spread is given. Tunnelling, other conformers and a weakly bound molecule's free gliding are left out, so the spread isn't the whole error. These are single steps on an ideal face, and not rates of growth.", "celsius": [150, 250, 350, 450], "gas_pressure_Pa": 10, "log10_collisions_with_a_site_per_second": [4.4, 4.4, 4.3, 4.3], "the_whole_molecule": {"vibrations": "calculated", "entropy_of_adsorption_J_per_mol_K_at_250_C_and_1_bar": -150, "desorption": {"log10_prefactor_per_second_at_250_C": 16.0, "arrhenius_activation_energy_eV_at_250_C": {"r²SCAN+rVV10": 0.85, "rev-vdW-DF2": 0.85, "optB88-vdW": 1.06, "HSE06-D3(BJ)": 0.98, "ωB97M-V": 0.84}, "log10_rate_constant_per_second": {"r²SCAN+rVV10": [5.8, 7.8, 9.1, 10.0], "rev-vdW-DF2": [5.9, 7.8, 9.1, 10.1], "optB88-vdW": [3.4, 5.9, 7.5, 8.6], "HSE06-D3(BJ)": [4.4, 6.6, 8.1, 9.2], "ωB97M-V": [6.0, 7.9, 9.2, 10.1], "spread": [2.6, 2.0, 1.7, 1.5]}}, "log10_share_of_sites_taken_if_it_did_not_react": {"r²SCAN+rVV10": [-1.4, -3.4, -4.8, -5.7], "rev-vdW-DF2": [-1.5, -3.5, -4.8, -5.7], "optB88-vdW": [0.0, -1.5, -3.1, -4.3], "HSE06-D3(BJ)": [-0.3, -2.2, -3.8, -4.9], "ωB97M-V": [-1.6, -3.5, -4.9, -5.8], "spread": [1.6, 2.0, 1.8, 1.5]}}}, "run_times": ["placing of the adsorbate's starts, by geometry alone: 4 s on 4 vCPUs (Intel Xeon).", "relaxations with a learned potential, and not DFT, 2 runs (116 atoms): 3 to 73 s each on one shared H100.", "anneals by molecular dynamics, and relaxations with a learned potential, and not DFT (116 atoms): 44 s on one shared H100.", "search for poses with the learned potential PET-MAD-S 1.6.0 and D3 (116 atoms): 1,203 s on 16 vCPUs (AMD EPYC).", "r²SCAN+rVV10 relaxation, with the learned potential PET-MAD choosing the steps, 8 runs (101 to 116 atoms): 36 to 117 s each on 16 vCPUs (AMD EPYC).", "r²SCAN+rVV10 single point, with a search for lower electronic states, 3 runs (101 to 116 atoms): 43 to 74 s each on 16 vCPUs (AMD EPYC).", "r²SCAN+rVV10 relaxation of a molecule in the DFT code, with the learned potential PET-MAD choosing the steps (15 atoms): 34 s on 8 vCPUs (AMD EPYC).", "r²SCAN+rVV10 single point of a molecule in the DFT code, with a search for lower electronic states (15 atoms): 46 s on 8 vCPUs (AMD EPYC).", "r²SCAN+rVV10 force constants by finite differences in the DFT code, 2 runs (116 atoms): 455 to 524 s each on 16 vCPUs (AMD EPYC).", "r²SCAN+rVV10 force constants by finite differences in the DFT code (15 atoms): 557 s on 8 vCPUs (AMD EPYC).", "rev-vdW-DF2 single point, with a search for lower electronic states, 2 runs (101 to 116 atoms): 30 to 70 s each on 16 vCPUs (AMD EPYC).", "optB88-vdW single point, with a search for lower electronic states, 2 runs (101 to 116 atoms): 28 to 76 s each on 16 vCPUs (AMD EPYC).", "HSE06-D3(BJ) single point, with a search for lower electronic states (101 atoms): 16 s on one H200.", "ωB97M-V single point, with a search for lower electronic states, 2 runs (101 to 116 atoms): 25 to 32 s each on one H200.", "rev-vdW-DF2 single point of a molecule in the DFT code, with a search for lower electronic states (15 atoms): 33 s on 8 vCPUs (AMD EPYC).", "optB88-vdW single point of a molecule in the DFT code, with a search for lower electronic states (15 atoms): 35 s on 8 vCPUs (AMD EPYC).", "HSE06-D3(BJ) single point of a molecule in the DFT code, with a search for lower electronic states (15 atoms): 47 s on 8 vCPUs (AMD EPYC).", "ωB97M-V single point of a molecule in the DFT code, with a search for lower electronic states (15 atoms): 118 s on 8 vCPUs (AMD EPYC).", "HSE06-D3(BJ) single point, with a search for lower electronic states (116 atoms): 16 s on one H100."]}